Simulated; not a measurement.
{"formula": "IrSn2", "space_group": "Fm-3m", "property": "relaxed structure and ground state", "method": {"name": "rVV10", "program": "VASP 6.6.1", "in_general": "The crystal is relaxed with density functional theory in VASP, a plane-wave PAW code, using rVV10, a nonlocal van der Waals functional, with spin. DFT starts from a learned potential's guess (PET-MAD or PET-OMat) where that lies near the starting structure, and from the starting structure too where the guess goes far. A few collinear magnetic orders are tried wherever a moment survives, and the relaxation keeps the starting symmetry unless such an order lowers it. All this is at 0 K, for perfectly ordered crystals, without zero-point energy, spin–orbit coupling or a Hubbard U. VASP gives the energies, forces and stresses, and our own optimiser moves the atoms and the cell, with the stress corrected for the finite cutoff."}, "values": {"volume_Å3_per_atom": 22.95, "density_g_per_cm3": 10.36, "formation_energy_eV_per_atom": -0.228, "band_gap_eV": 0.0, "magnetic_order": "none"}, "structure": {"cell": {"a": 6.506}, "sites": [["Ir", "4a", 0, 0, 0], ["Sn", "8c", 0.25, 0.25, 0.25]], "relaxed_in": "rVV10", "starting_structure": "a measured one from the Crystallography Open Database", "before_relaxation": {"space_group": "Fm-3m", "cell": {"a": 6.338}, "sites": [["Ir", "4a", 0, 0, 0], ["Sn", "8c", 0.25, 0.25, 0.25]]}}, "measured": ["Measured at an unlisted temperature: a = 6.338 Å (Wyckoff, Crystal Structures, volume 1, 1963; COD 9009019). The relaxed volume is 8.2% larger."], "notes_on_the_results": {"notes": ["Relaxed IrSn₂: space group Fm-3m, 3 atoms in the primitive cell, 22.95 Å³ per atom, 10.36 g/cm³", "Neighbours: Ir has 8 Sn at 2.82 Å [cube]. Sn has 4 Ir at 2.82 Å and 6 Sn at 3.25 Å.", "Formation energy: −0.228 eV per atom, from fcc Ir (space group Fm-3m) and grey Sn (space group Fd-3m).", "Magnetism: no moments. No lower state came from starting with parallel spins.", "Band gap (rVV10): none, so it is a metal. The density of states at the Fermi level, averaged over about 0.1 eV, is 0.50 per eV per atom."]}, "run_times": {"this_calculation": ["VASP, rVV10 single point, 3 runs (3 atoms, light settings): from 16 s (4×4×4 k-mesh, spin-polarised) to 66 s (7×7×7 k-mesh, spin-polarised) on 16 vCPUs, summing to 1.8 min.", "The learned potential PET-OMat, finite-difference Hessian to precondition DFT's relaxation, 2 runs (3 atoms): 7 to 8 s each on 4 vCPUs (Intel Xeon).", "VASP, rVV10 relaxation, 2 runs (3 atoms, 3 steps): 49 s (7×7×7 k-mesh) and 1.7 min (12×12×12 k-mesh) on 16 vCPUs (AMD EPYC).", "VASP, rVV10 single point with band energies (3 atoms, 9×9×9 k-mesh, bands at 72 k-points): 41 s on 16 vCPUs (AMD EPYC).", "Together these used 80 vCPU-minutes."]}}